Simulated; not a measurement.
{"property": "capture of carriers at a defect's level", "host": "α-Al₂O₃", "formula": "Al2O3", "space_group": "R-3c", "defect": "La on a site of Al next to a vacancy of O", "symbol": "La_Al–v_O", "level": "(+3/+2)", "series": ["Capture at the levels of La_Al–v_O in α-Al₂O₃", "Capture at the (+3/+2) level of La_Al in α-Al₂O₃, alone and with a neighbouring defect", "Capture at the (+3/+2) level of v_O in α-Al₂O₃, alone and with a neighbouring defect"], "method": "Every value is calculated by DFT, and not measured, in our plane-wave PAW DFT code. Each is under its method's name: the screened hybrid HSE06; DD-r²SCAN, which is r²SCAN with a share of 1/ε∞ = 0.322 of unscreened exact exchange; the middle-range hybrid HISS; or plain r²SCAN, whose gap is too narrow. The cell has 190 sites, on r²SCAN's lattice, with one mean-value k-point and smooth cutoffs centred on 510 eV (HSE06 and HISS) and 540 eV (DD-r²SCAN and r²SCAN). Each charge's start came from a search of many sites, shapes and spins in r²SCAN and HSE06, on an earlier build. HSE06 relaxed those starts. To find two states that a downhill path joins, one charge's structure is then given the other charge and relaxed. Each method relaxed both states at those spins, and followed each along the line through the minima, with closed shells kept unpolarised. Lower electronic states were searched for at both minima's structures, and not at the other points. The points take a looser SCF tolerance than the default, which moved a test's energy by under 0.2 meV. Where the carrier leaves its orbital on the defect, the difference of the two curves is extended as a straight line. Levels have Kumagai and Oba's correction (Phys. Rev. B 89, 195205), and count from that method's own band edges. The ions beyond the cell are added, as a second vibration that a point charge displaces, to the relaxation energies, Huang–Rhys factors, light, barriers and cross-sections. Cross-sections follow Alkauskas, Yan and Van de Walle (Phys. Rev. B 90, 075202), on each method's anharmonic curves. All take HSE06's electron–phonon coupling with the bands within 26 meV of the edge, uncorrected for the cell's charge, and a point charge's Sommerfeld factor at HSE06's harmonic mean mass. That analysis is by our own code. There is no spin–orbit coupling, dispersion term, vibrational entropy or narrowing of the gap by vibrations.", "lab_check": {"result": "This kind missed most of the marks that were set before it was compared with measurements. Only its levels passed. The figures are HSE06's, mostly for Si, Ge and GaN, and no gate oxide or silicon nitride was checked.", "levels": "Passed in HSE06 and DD-r²SCAN, and missed in the other two. 55 of 57 were found, and missed by 0.13 eV on average (10% of the gap), and by up to 0.67. DD-r²SCAN's missed by 0.13, HISS's by 0.18 and r²SCAN's by 0.28. Differences within a host missed by 0.14 eV, which is 90% of their mean size, though those over 0.2 eV had the right sign in 93% of pairs. The only three in oxides (Ga₂O₃ and ZnO) were all about 0.4 eV too shallow (34 to 71% of their depth). HSE06's gaps of GaN and AlN are 8% too narrow, and the other hybrids' 5 to 16% too wide. Oxides' gaps may be further off.", "relaxation_energies": "Missed. 20 were too large by 0.17 eV on average (53% of the measured mean), as an offset and not a factor, and the other hybrids' were larger still. In GaN about 0.07 eV of that comes from how the measured ones are defined. Changes within a host were good to 28%, and those over 0.1 eV had the right sign in 96% of pairs. Ten phonon energies were 37% too low, largely as they leave out the ions beyond the cell.", "light": "Missed. All 16 energies were too low, by 0.45 eV on average (17%; DD-r²SCAN's missed by 12% and HISS's by 11%) and by up to 1.3 in ZnO, though changes over 0.2 eV within a host all had the right sign. Ten widths in GaN were within 11% on average, but their order was unreliable.", "cross_sections": "Missed badly. 30 of 44 got a value. The 16 that release under three times their relaxation energy were off by a median factor of 10, and by up to 10⁵. The other 14 were off by a median factor of about 6,000, and by up to 10¹⁰ or more, nearly all too low, as were all 7 at attractive centres.", "barriers": "Missed. The cross-sections' own had a value for only 11, which missed by 0.02 eV on average, or as much as their size. Of the 16 classical barriers on the curves, 8 were under 0.1 eV, and the rest were 0.12 to 2.3 eV. So a high barrier or a small cross-section here doesn't show that the real capture is slow."}, "known_error": "A random sample, of 69 levels of 25 defects, was repeated in HSE06 in a cell about twice as large, at one k-point. In gaps over 2 eV the levels moved by 0.3% of the gap on average, the relaxation energies by 1.5% of their mean and the barriers by 5% of theirs. In narrower gaps those were 1.3%, 7% and 27%, the last mostly in a few cases. Cross-sections typically moved under twofold, but at worst by over 10⁵ (in Ge). By the later, fuller set of those repeats, about one in nine distances between the minima, and one in seven Huang–Rhys factors, moved by 10% or more. Searching 26 crossings in all coordinates changed their barriers by about 20% of their mean, and lowered 5 by over 0.1 eV. In a small cell, VASP's HSE06 repeated 172 sums of the two relaxation energies to 0.3% of their mean in the wider gaps, and to 0.5% in the narrower. In one more it ended in another electronic state, and was 55% higher. A barrier that rests on an extended curve is rough. Searching 61 defects again, with three times the random moves, found a lower state at 7 of their 183 stable charges (4%).", "definitions": "Q is the mass-weighted distance along the straight line from the higher charge's minimum (x = 0) to the lower's (x = 1). A charge's relaxation energy is its energy at the other's structure above its own minimum. Its phonon energy is from the cell's curvature along Q about that minimum, and its Huang–Rhys factor counts the phonons in its relaxation. A barrier on the curves is the least classical energy at which the two states meet, with the carrier at its band's edge. Tunnelling or a crossing off the line can make a real activation energy far lower, and a repulsive centre's field adds to it. Marcus's is (released − λ)²/4λ, for the mean relaxation energy λ, where the two are within twofold. A capture is inverted if it releases more than the final charge's relaxation energy. Light's energies are vertical ones, between the level and that band's edge. They're given where they lie in the gap and both charges keep the carrier on the defect, and don't show that it glows. A width is at half height, for a Gaussian. It takes one vibration along the line for all those in the cell, and so is narrower than they would give wherever soft and stiff ones both take part. A cross-section is for direct capture by many phonons alone, into one final structure, and is the coefficient over √(3kT/m), with the density-of-states mass. It leaves out capture through excited or hydrogen-like states, other vibrations, Auger capture and light, so a real one can be far larger. The carrier is taken to be in its band, though many oxides trap holes by themselves. A host's atom between the sites, with an empty site beside it, has sometimes just swung aside by about 1 Å, with its bonds whole. A small v is a vacancy.", "notes_with_values_in_HSE06_unless_they_name_another_method": ["Some of these results are doubtful; see the notes after them."], "band_gap_eV": {"HSE06": 8.11, "DD-r²SCAN": 10.15, "HISS": 9.45, "r²SCAN": 7.15}, "level_above_valence_band_eV": {"HSE06": 0.23, "DD-r²SCAN": 1.31, "HISS": 0.76, "r²SCAN": -0.41}, "distance_between_the_minima_u½Å": {"HSE06": 1.61, "DD-r²SCAN": 1.74, "HISS": 1.74, "r²SCAN": 1.37}, "longest_move_of_an_atom_Å": {"HSE06": 0.16, "DD-r²SCAN": 0.18, "HISS": 0.18, "r²SCAN": 0.12}, "part_of_each_relaxation_energy_from_ions_beyond_the_cell_eV": 0.39, "states": [{"charge": 3, "net_spin_μB": 1, "structure_in_HSE06": "One Al lies between the sites, with 6 O at 1.77 to 2.05 Å. One La lies 0.72 Å from a 6-fold site of Al, with 9 O at 2.20 to 2.97 Å. A 6-fold site of Al is empty, 1.60 Å from the Al and 2.39 Å from the La. A 4-fold site of O is empty, 3.28 Å from the Al and 1.15 Å from the La. The two empty sites are 1.97 Å apart. Those two atoms are 3.37 Å apart.", "relaxation_is_a_rough_one_from_an_extended_curve_in": "HSE06 and r²SCAN", "relaxation_energy_eV": {"HSE06": 1.27, "DD-r²SCAN": 1.59, "HISS": 1.58, "r²SCAN": 0.84}, "phonon_energy_meV": {"HSE06": 56, "DD-r²SCAN": 58, "HISS": 58, "r²SCAN": 48}, "Huang_Rhys_factor": {"HSE06": 19.0, "DD-r²SCAN": 24.0, "HISS": 24.0, "r²SCAN": 13.0}}, {"charge": 2, "net_spin_μB": 0, "structure_in_HSE06": "One Al lies between the sites, with 6 O at 1.77 to 2.07 Å. One La lies 0.73 Å from a 6-fold site of Al, with 9 O at 2.20 to 2.98 Å. A 6-fold site of Al is empty, 1.59 Å from the Al and 2.37 Å from the La. A 4-fold site of O is empty, 3.28 Å from the Al and 1.15 Å from the La. The two empty sites are 1.97 Å apart. Those two atoms are 3.36 Å apart.", "relaxation_energy_eV": {"HSE06": 1.55, "DD-r²SCAN": 1.74, "HISS": 1.75, "r²SCAN": 1.26}, "phonon_energy_meV": {"HSE06": 63, "DD-r²SCAN": 64, "HISS": 64, "r²SCAN": 63}, "Huang_Rhys_factor": {"HSE06": 22.0, "DD-r²SCAN": 25.0, "HISS": 25.0, "r²SCAN": 17.0}}], "electron_capture": {"reaction": "La_Al–v_O(+3) + e⁻ → La_Al–v_O(+2)", "centre": "attractive", "energy_released_eV": {"HSE06": 7.88, "DD-r²SCAN": 8.84, "HISS": 8.69, "r²SCAN": 7.56}, "barrier_on_the_curves_eV": {"HSE06": "over 2.5", "DD-r²SCAN": "over 2.5", "HISS": "over 2.5", "r²SCAN": "over 2.5"}, "Marcus's_barrier_eV": {"HSE06": "over 2.5", "DD-r²SCAN": "over 2.5", "HISS": "over 2.5", "r²SCAN": "over 2.5"}, "emitted_light_eV": {"HSE06": 6.34, "DD-r²SCAN": 7.1, "HISS": 6.94, "r²SCAN": 6.3}, "its_width_at_0_K_eV": {"HSE06": 0.8, "DD-r²SCAN": 0.82, "HISS": 0.83, "r²SCAN": 0.78}, "doubts_on_the_cross_section": "In HSE06 the capture releases over three times its relaxation energy, where one vibration gives far too little, and other routes usually take over. An attractive centre often captures much faster through its hydrogen-like states.", "direct_multiphonon_cross_section_at_300_K_cm²": {"HSE06": "under 1e-24", "DD-r²SCAN": "under 1e-24", "HISS": "under 1e-24", "r²SCAN": "under 1e-24"}, "in_HSE06": {"coupling_eV_per_u½Å": 0.0066, "coupling_taken_at": "La_Al–v_O(+3)", "Sommerfeld_factor_at_300_K": 30.0}}, "hole_capture": {"reaction": "La_Al–v_O(+2) + h⁺ → La_Al–v_O(+3)", "centre": "repulsive", "energy_released_eV": {"HSE06": 0.23, "DD-r²SCAN": 1.31, "HISS": 0.76, "r²SCAN": -0.41}, "barrier_on_the_curves_eV": {"DD-r²SCAN": 0.02}, "Marcus's_barrier_eV": {"HSE06": 0.25, "DD-r²SCAN": 0.02, "HISS": 0.12, "r²SCAN": 0.51}, "absorbed_light_that_frees_the_carrier_eV": {"HSE06": 1.78, "DD-r²SCAN": 3.05, "HISS": 2.5, "r²SCAN": 0.85}, "doubts_on_the_cross_section": "A point charge overstates the repulsion of so heavy or weakly screened a carrier.", "direct_multiphonon_cross_section_at_300_K_cm²": {"HSE06": 2.6e-24, "DD-r²SCAN": 6.6e-21, "HISS": 2.4e-22, "r²SCAN": "under 1e-24"}, "its_range_among_the_hybrids_in_decades": 3.4, "in_HSE06": {"coupling_eV_per_u½Å": 0.016, "coupling_taken_at": "La_Al–v_O(+3)", "Sommerfeld_factor_at_300_K": 5.9e-06, "coefficient_at_300_K_cm³_per_s": 2e-17, "cross_section_cm²": {"150 K": "under 1e-24", "450 K": 7.6e-23}, "its_activation_energy_near_300_K_eV": 0.22}}, "agreement_between_methods": {"the_level_lies": {"in the gap's lower half": "HSE06, DD-r²SCAN and HISS", "outside the gap": "r²SCAN"}, "the_lower_barrier_on_the_curves_is": {"the hole's": "HSE06, DD-r²SCAN, HISS and r²SCAN"}, "the_electron's_capture_is": {"inverted": "HSE06, DD-r²SCAN, HISS and r²SCAN"}, "the_hole's_capture_is": {"not inverted": "HSE06, DD-r²SCAN, HISS and r²SCAN"}, "range_of_λ_among_the_hybrids_as_percent_of_its_mean": 16}, "atoms_in_HSE06": {"orbital_that_takes_the_carrier": "By Löwdin's projections at x = 0.5 and one k-point, which can make like atoms differ, it has 66% on O8 (mostly p) and 12% on O13 (mostly p), and 4% on the half of the atoms that is furthest from the defect.", "bonds_and_near_distances_that_change_most_Å_from_+3_to_+2": ["O8–Al3 1.988 → 1.834", "O12–Al4 1.935 → 2.081", "Al4–O8 1.935 → 1.795", "Al1–Al3 4.451 → 4.338", "Al5–O14 1.867 → 1.960", "O13–Al7 2.050 → 1.967", "Al6–O11 2.098 → 2.018", "Al3–La1 3.076 → 3.024", "Al2–Al3 3.276 → 3.237"], "shortest_distances_between_a_vacancy's_neighbours_Å": ["Al–La 3.01 → 3.02 (3.22 in the perfect crystal)", "Al–La 3.08 → 3.02 (3.50 in the perfect crystal)", "Al–Al 3.28 → 3.24 (2.79 in the perfect crystal)", "Al–La 3.37 → 3.36 (2.79 in the perfect crystal)", "Al–Al 4.45 → 4.34 (2.65 in the perfect crystal)", "Al–Al 4.99 → 5.00 (3.50 in the perfect crystal)"], "columns": "atom | place at x = 0, in Å from the defect's middle | move to x = 1, in Å | moments at x = 0 and 1, in μB | Bader charges likewise", "nearest_atoms": ["Al1 | -0.89 -0.25 -1.76 | -0.01 0.00 0.00 | 0.00 0.00 | 2.58 2.58", "La1 | 1.15 0.70 0.75 | -0.02 0.00 0.00 | 0.00 0.00 | 2.14 2.13", "O1 | -0.01 1.17 -1.16 | 0.00 0.00 -0.01 | 0.00 0.00 | -1.65 -1.66", "O2 | -2.53 -0.16 -1.03 | -0.01 0.02 -0.03 | 0.01 0.00 | -1.72 -1.73", "O3 | -0.07 -1.65 -0.96 | 0.01 0.00 -0.03 | 0.01 0.00 | -1.71 -1.72", "O4 | -1.66 -1.51 -3.05 | 0.00 0.00 0.00 | 0.00 0.00 | -1.74 -1.74", "O5 | -1.49 0.98 1.29 | -0.01 0.08 -0.02 | 0.03 0.00 | -1.66 -1.68", "O6 | -1.59 1.11 -3.11 | 0.00 0.01 -0.01 | 0.00 0.00 | -1.73 -1.73", "O7 | 0.67 -0.32 -3.10 | 0.01 0.00 -0.01 | 0.00 0.00 | -1.73 -1.73", "O8 | -1.61 -1.57 1.37 | 0.03 0.07 -0.04 | 0.73 0.00 | -1.05 -1.70", "O9 | 0.69 2.80 1.20 | 0.01 0.01 0.00 | 0.00 0.00 | -1.61 -1.61", "Al2 | 1.69 -1.88 2.19 | 0.00 0.00 0.01 | 0.00 0.00 | 2.56 2.55", "O10 | 3.35 1.01 1.19 | -0.01 0.00 0.00 | 0.00 0.00 | -1.63 -1.64", "Al3 | -1.07 -0.18 2.69 | -0.01 -0.07 -0.11 | 0.01 0.00 | 2.57 2.57", "O11 | 0.07 -1.56 3.24 | 0.04 -0.02 0.05 | 0.02 0.00 | -1.70 -1.72", "Al4 | -0.84 -2.97 0.28 | -0.05 0.12 0.09 | 0.01 0.00 | 2.59 2.59", "Al5 | -3.39 -1.63 2.06 | 0.12 0.00 -0.04 | 0.01 0.00 | 2.59 2.59", "Al6 | 1.53 -1.61 4.74 | -0.02 -0.01 0.00 | 0.00 0.00 | 2.58 2.58", "O12 | -0.12 -4.22 -1.01 | -0.01 0.00 0.01 | 0.00 0.00 | -1.72 -1.72", "O13 | -2.50 -2.84 3.29 | -0.04 -0.03 0.07 | 0.11 0.00 | -1.64 -1.72", "O14 | -4.74 -1.60 3.35 | 0.02 -0.01 -0.01 | 0.00 0.00 | -1.72 -1.72", "Al7 | -3.29 -1.58 4.70 | 0.01 -0.03 -0.03 | 0.00 0.00 | 2.59 2.59"]}, "curves_in_HSE06": {"columns": "x | Q in u½Å | the cell's energy in eV above its own minimum, of La_Al–v_O(+3) | of La_Al–v_O(+2). Brackets mark a point that the curve leaves out, as one charge's electrons are changing their state there or before it, and a dash one that wasn't obtained.", "points": ["-1.62 | -2.59 | 2.606 | 7.318", "-1.19 | -1.91 | 1.403 | 5.209", "-0.78 | -1.26 | 0.603 | 3.513", "-0.38 | -0.62 | 0.144 | 2.161", "0.00 | 0.00 | 0.000 | 1.153", "0.25 | 0.40 | 0.059 | 0.659", "0.50 | 0.80 | 0.232 | 0.298", "0.75 | 1.20 | 0.501 | 0.076", "1.00 | 1.61 | (0.787) | 0.000", "1.34 | 2.15 | (1.030) | 0.148", "1.68 | 2.70 | – | 0.611", "2.02 | 3.25 | – | 1.413", "2.37 | 3.80 | – | 2.617"]}, "host_crystal": {"primitive_cell_Å": ["-4.7596 0.0000 0.0000", "2.3798 -4.1219 0.0000", "-2.3798 1.3740 4.3321"], "supercell_matrix": [[-2, -3, -1], [0, 2, -1], [3, 0, -1]], "nearest_image_Å": 12.7, "means_over_directions_in_r²SCAN": {"optical_permittivity": 3.1, "static_permittivity": 10.1, "mean_longitudinal_optical_phonon_meV": 108}, "masses_of_one_band_and_valley_in_HSE06": {"electron": {"density_of_states": 0.38, "harmonic_mean": 0.38}, "hole": {"density_of_states": 2.1, "harmonic_mean": 0.9}}}, "notes_on_the_results": {"notes_with_values_in_HSE06_unless_they_name_another_method": ["In r²SCAN the level lies outside the gap, so one of the two charges would give up its carrier to a band."]}, "run_times": ["HSE06 relaxation and search for lower electronic states in our DFT code, 3 runs (189 atoms): 19 to 23 s each on one H100.", "HSE06 in our DFT code: both charges' relaxations, the points of both curves, and the searches for lower electronic states (189 atoms): 148 s on one H100.", "HSE06 relaxation of the perfect supercell, and band edges in the primitive cell, in our DFT code (190 atoms): 22 s on one H200.", "HSE06 electron–phonon couplings with the band edges in our DFT code (189 atoms): 106 s on one H100.", "DD-r²SCAN in our DFT code: both charges' relaxations, the points of both curves, and the searches for lower electronic states (189 atoms): 191 s on one H100.", "DD-r²SCAN relaxation of the perfect supercell, and band edges in the primitive cell, in our DFT code (190 atoms): 14 s on one H200.", "HISS in our DFT code: both charges' relaxations, the points of both curves, and the searches for lower electronic states (189 atoms): 192 s on one H100.", "HISS relaxation of the perfect supercell, and band edges in the primitive cell, in our DFT code (190 atoms): 28 s on one H200.", "r²SCAN in our DFT code: both charges' relaxations, the points of both curves, and the searches for lower electronic states (189 atoms): 626 s on 32 vCPUs (AMD EPYC 9755).", "r²SCAN relaxation of the perfect supercell, and band edges in the primitive cell, in our DFT code (190 atoms): 12 s on 32 vCPUs (AMD EPYC)."]}